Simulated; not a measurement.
{"property": "XPS core-level shifts at a defect", "host": "bixbyite In₂O₃", "formula": "In2O3", "space_group": "Ia-3", "defect": "a vacancy of In next to a vacancy of O", "symbol": "v_In–v_O(-1)", "charge": -1, "series": ["Core-level shifts of the host's atoms around native defects in bixbyite In₂O₃"], "method": "Every value is calculated by DFT, and not measured, in the plane-wave PAW program VASP 6.6.1. The cell has 160 sites, on a lattice from r²SCAN in our DFT code, with one mean-value k-point, a cutoff of 410 eV and the PAW files In_d and O. The start is the lowest state of this charge in an earlier search of many sites, shapes and spins, in r²SCAN and HSE06. Its relaxation is in the meta-GGA r²SCAN, as a closed shell. That state's bonds, charges and core levels are used to choose at most three atoms, within 5.5 Å of the defect. On that structure, r²SCAN, the screened hybrid HSE06 and the GGA PBEsol give each one's binding energy as the difference of two total energies (ΔSCF), without and with a whole core hole. Its electron leaves the cell, the valence electrons relax, and the atoms and the other core electrons are held. The hole has no spin, and there is no spin–orbit coupling. Such an energy holds a constant of the PAW file, so only its shift is given, from a reference in the same supercell. Our own code aligns each cell with the perfect one by its far atoms' core levels, and takes out the potential of a charged defect's images, as Kumagai and Oba's point charges (Phys. Rev. B 89, 195205) in the crystal's calculated static permittivity. Bader charges are from critic2, with the smooth valence density summed in the whole density's basins, so they can differ from all-electron ones. The warm-ups start from neutral atoms' density, which in a charged cell draws a harmless warning from VASP's mixer (BRMIX).", "definitions": "A positive shift is to a higher binding energy. It's that between two peaks of one sample, with one Fermi level, in the limit of few defects. A defect that moves the Fermi level also moves all the peaks together, which isn't counted. A charged defect's own potential is counted, with no screening by free carriers or by a nearby defect of the other sign. The initial-state part is from the Kohn–Sham core level in the ground state, and the screening part is the rest, which is negative where the electrons screen the hole better than at the reference. The final state is the one that an SCF with a closed shell reached, and there are no satellites, widths or intensities. Few atoms lie beside a dilute defect, so a shift doesn't show that its peak could be seen. A small v is a vacancy.", "lab_check": "This method missed its lab check, whose mark was a mean miss of 25%. On 36 shifts of a host's atom with one or two known bonds changed, r²SCAN's mean miss was 0.63 eV, or 56% of the measured shifts' mean size (59% in HSE06 and 52% in PBEsol). Of the 34 that were measured at 0.3 eV or more, it gave 33 the right sign and 1 almost no shift, but it gave the smaller shift of Si–H in silicon the wrong sign. All are lines of O, C, Si, Ge or As, so no metal's line was checked, and none was measured at a lone defect in a bulk crystal. They are of the same bond at a surface, at an interface or in a film, where its strain, screening and charge differ. Our shift was too large in 13 of the 14 where our defect was charged (mostly O–H), and too small in 15 of the 22 where it was neutral. On 6 shifts between two forms of a guest, mostly in heavily doped or implanted samples, r²SCAN's mean miss was 2.55 eV (89%), with every sign right. Most of that miss is from two shifts in SiO₂ between forms of opposite charge, which it made about 2.5 times too large.", "known_error": "In our tests in r²SCAN, a cell about twice as large moved 35 shifts at 16 charged defects by a mean 0.02 eV (1.5% of their mean size) and at most 0.08, and 12 shifts at 6 neutral ones by a mean 0.04 eV (6%) and at most 0.15, at a deep defect in silicon. A cutoff of 600 eV with harder PAW files for the light elements moved 20 shifts by a mean 0.01 eV (0.7%). Like atoms' core levels in the perfect cells differ by up to 0.04 eV, and mostly by under 0.01, so a shift of under 0.1 eV means little. Searching 61 defects again, with three times the random moves, found a lower state at 7 of their 183 stable charges (4%).", "lines": [{"line": "In 3d", "atom": "In2", "which": "the In whose bonds the defect changes most, or one of several such, which is on or near a site of its own, 2.4 Å from the nearest part of the defect", "neighbours_in_r²SCAN": "5 O at 2.10 to 2.14 Å", "Bader_charge_in_r²SCAN_e": 1.86, "against": "the line of In on the same kind of site in the perfect crystal", "shift_eV": {"r²SCAN": 0.36, "HSE06": 0.42, "PBEsol": 0.33}, "shift_from_the_mean_line_of_all_its_sites_eV": {"r²SCAN": 0.32, "HSE06": 0.38, "PBEsol": 0.3}, "agreement_between_methods": "The three methods agree on the sign. They span 0.09 eV, or 24% of their mean size.", "parts_in_r²SCAN_eV": {"initial_state": 0.42, "screening": -0.06}, "alignment_and_images_included_in_r²SCAN_eV": -0.45, "reference_sites_in_r²SCAN": [{"is_this_atom's": true, "share": 0.25, "neighbours": "6 O at 2.18 Å", "Bader_charge_e": 1.94, "shift_from_the_mean_eV": -0.04}, {"share": 0.75, "neighbours": "6 O at 2.13 to 2.23 Å", "Bader_charge_e": 1.93, "shift_from_the_mean_eV": 0.01}]}, {"line": "O 1s", "atom": "O8", "which": "the O whose bonds the defect changes most, or one of several such, which is on or near a site of its own, 2.5 Å from the nearest part of the defect", "neighbours_in_r²SCAN": "3 In at 2.05 to 2.10 Å", "Bader_charge_in_r²SCAN_e": -1.26, "against": "the line of O in the perfect crystal", "shift_eV": {"r²SCAN": -1.25, "HSE06": -1.29, "PBEsol": -1.18}, "agreement_between_methods": "The three methods agree on the sign. They span 0.11 eV, or 9% of their mean size.", "parts_in_r²SCAN_eV": {"initial_state": -1.37, "screening": 0.12}, "alignment_and_images_included_in_r²SCAN_eV": -0.44, "reference_sites_in_r²SCAN": [{"neighbours": "4 In at 2.13 to 2.23 Å", "Bader_charge_e": -1.29}]}, {"line": "In 3d", "atom": "In13", "which": "of the In at and around the defect, the one with the largest initial-state shift, which is on or near a site of its own, 3.3 Å from the nearest part of the defect", "neighbours_in_r²SCAN": "6 O at 2.07 to 2.28 Å", "Bader_charge_in_r²SCAN_e": 1.94, "against": "the line of In on the same kind of site in the perfect crystal", "shift_eV": {"r²SCAN": -0.81, "HSE06": -0.84, "PBEsol": -0.75}, "shift_from_the_mean_line_of_all_its_sites_eV": {"r²SCAN": -0.85, "HSE06": -0.88, "PBEsol": -0.79}, "agreement_between_methods": "The three methods agree on the sign. They span 0.09 eV, or 11% of their mean size.", "parts_in_r²SCAN_eV": {"initial_state": -0.82, "screening": 0.01}, "alignment_and_images_included_in_r²SCAN_eV": -0.44, "reference_sites_in_r²SCAN": [{"is_this_atom's": true, "share": 0.25, "neighbours": "6 O at 2.18 Å", "Bader_charge_e": 1.94, "shift_from_the_mean_eV": -0.04}, {"share": 0.75, "neighbours": "6 O at 2.13 to 2.23 Å", "Bader_charge_e": 1.93, "shift_from_the_mean_eV": 0.01}]}], "structure_in_r²SCAN": {"shape": "A 6-fold site of In is empty. A 4-fold site of O is empty. The two empty sites are 2.14 Å apart. The empty site of In is of kind 2 of 2, which has 6 O at 2.13 to 2.23 Å in the perfect crystal.", "largest_force_eV_per_Å": 0.03, "triplet_above_the_closed_shell_at_this_structure_and_k_point_eV": 1.94, "nearest_and_most_shifted_atoms": {"columns": "atom, x, y and z (Å from the defect's middle), Bader charge (e), and initial-state shift (eV; In 3d and O 1s) from its own site in the perfect crystal, or for one of the defect's own atoms from its reference", "rows": ["O1 0.873 1.457 -1.665 -1.24 -1.21", "In2 2.224 0.542 2.107 +1.86 +0.42", "In3 -0.525 -1.782 2.047 +1.86 -0.05", "O4 -1.969 -1.078 0.767 -1.25 -0.86", "In5 2.252 -2.218 -0.321 +1.86 +0.33", "O6 -1.679 -0.996 -2.285 -1.25 -1.34", "O7 -1.668 1.937 1.209 -1.25 -1.29", "O8 -2.137 2.082 -1.901 -1.26 -1.37", "O9 0.738 -3.086 0.952 -1.28 +0.34", "O10 3.363 -0.885 0.995 -1.27 +0.43", "O11 1.124 -0.935 3.180 -1.27 +0.29", "In12 -0.424 2.595 -2.979 +1.93 -0.72", "In13 -2.922 0.490 -3.020 +1.94 -0.82", "In14 -2.897 2.950 -0.201 +1.93 -0.74", "In15 -2.892 -2.004 -0.885 +1.93 -0.62", "In16 -2.922 0.454 1.933 +1.94 -0.61"]}, "primitive_cell_Å": ["5.0785 5.0785 5.0785", "5.0785 -5.0785 -5.0785", "-5.0785 5.0785 -5.0785"], "supercell_matrix": [[-1, 1, 0], [-1, -1, -2], [-1, -2, -1]], "nearest_image_Å": 14.4}, "run_times": ["r²SCAN relaxation in VASP, with core levels and a triplet's single point (158 atoms): 1,941 s on 16 vCPUs (AMD EPYC).", "r²SCAN relaxation of the perfect cell in VASP, with core levels and Bader charges (160 atoms): 545 s on 16 vCPUs (AMD EPYC).", "r²SCAN single point in VASP, and its Bader charges in critic2, 2 runs (158 to 160 atoms): 375 to 965 s each on 16 vCPUs (AMD EPYC, Intel Xeon).", "r²SCAN single points without a core hole and with each, in VASP, from a semilocal warm-up, 3 runs (158 to 160 atoms): 1,473 to 2,514 s each on 16 vCPUs (AMD EPYC).", "HSE06 single point without a core hole, in VASP, from a semilocal warm-up, 2 runs (158 to 160 atoms): 1,614 to 1,748 s each on 16 vCPUs (AMD EPYC, Intel Xeon).", "HSE06 single point with a core hole, in VASP, from a semilocal warm-up, 6 runs (158 to 160 atoms): 1,408 to 2,764 s each on 16 vCPUs (AMD EPYC, Intel Xeon).", "PBEsol single points without a core hole and with each, in VASP, from a semilocal warm-up, 3 runs (158 to 160 atoms): 446 to 1,188 s each on 16 vCPUs (AMD EPYC, Intel Xeon).", "PBEsol single point without a core hole, in VASP, from a semilocal warm-up (160 atoms): 215 s on 16 vCPUs (AMD EPYC)."]}